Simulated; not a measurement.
{"formula": "Ca4Sb6O19", "space_group": "I23", "property": "effective masses", "method": {"name": "r²SCAN without spin–orbit coupling or phonons, as the bare bands' conductivity masses, averaged over each edge's carriers at 300 K", "program": "The DFT code and BoltzTraP2 26.3.1", "known_error": "We have no test on bands as narrow as its holes', whose masses depend strongly on the functional, and whose real carriers often hop as small polarons, while in our tests the electrons' masses of 12 semiconductors were 8% off HSE06's."}, "notes": ["The distance to the next band is the least at one k-point, among the states within 0.1 eV of the edge.", "A density-of-states mass gives the effective density of states at 300 K, and can lie under the conductivity mass where a band isn't parabolic.", "The remaining notes are on the crystal's structure and ground state.", "The gap in r²SCAN is typically 20 to 30% too narrow, by our tests."], "structure": {"cell": {"a": 9.244}, "sites": [["Ca", "8c", 0.1408, 0.1408, 0.1408], ["Sb", "12e", 0.1647, 0.5, 0], ["O", "2a", 0, 0, 0], ["O", "12d", 0.3581, 0, 0], ["O", "24f", 0.0114, 0.2863, 0.3273]], "relaxed_in": "r²SCAN", "starting_structure": "a calculated one from the Alexandria database"}, "values": {"electron_mass_mₑ": 0.41, "electron_density_of_states_mass_mₑ": 0.4, "effective_density_of_conduction_states_at_300_K_per_cm3": 6.4e+18, "conduction_bottom_at": "Γ", "distance_to_the_next_conduction_band_eV": 2.18, "hole_mass_mₑ": 3.5, "hole_density_of_states_mass_mₑ": 2.9, "effective_density_of_valence_states_at_300_K_per_cm3": 1.2e+20, "valence_top_at": "Γ", "distance_to_the_next_valence_band_eV": 0.03}, "ground_state": {"method": "r²SCAN", "program": "dft", "energy_above_hull_meV_per_atom": 73, "magnetic_order": "none"}, "run_times": {"this_property": ["r²SCAN single point with band energies, 2 runs (29 atoms, 3×3×3 k-mesh): 19 s (bands at 11 k-points) and 22 s (bands at 15 k-points) on 4 vCPUs (AMD EPYC).", "r²SCAN single point with band energies, 4 runs (29 atoms, 3×3×3 k-mesh): from 17 s (bands at 32 k-points) to 82 s (bands at 320 k-points) on 16 vCPUs (AMD EPYC), summing to 3.2 min.", "BoltzTraP2, band interpolation and Boltzmann transport (29 atoms, 8 bands, 101 irreducible k-points): 6 s on 4 vCPUs (AMD EPYC).", "Together these used 55 vCPU-minutes."]}}